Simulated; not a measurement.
{"formula": "Pt6ZnBi", "space_group": "P4/mmm", "property": "orbital make-up of the electronic states", "method": {"name": "r²SCAN, with Löwdin's projections of the states", "program": "our DFT code", "known_error": "In our tests on 61 crystals, our DFT code and VASP agreed within 0.05 eV on a centre and 1 point on a share nine times in ten, but another choice of orbitals often changes a share by 10 to 60% of itself, and typically moves a centre by 0.1 eV, or by 0.3 for an early metal's d and 0.7 for a metal's p."}, "notes": ["Our DFT code projects the states on free atoms' orbitals, made orthogonal by Löwdin's method, and our own script averages over energy, so counts and shares are approximate.", "A shell's centre is the mean energy of the middle 80% of its filled states, over all its element's atoms, and its marks are the means around their 10% and 90% points. Its count includes its share of the bonds, so a formally empty shell has one too.", "In our tests against measurement (in arXiv:1505.05245 and arXiv:2007.11150), r²SCAN put the d states of Zn and Cd 1.6 to 3.2 eV too high.", "Energies are from the Fermi level, and states are counted down to −12 eV, or −17 for Zn 3d, Bi 6s and Bi 6p. A shell may have gaps between its marks, so its centre is a mean and needn't be a level. Weight in a distant band can pull a mark far out, and the centre too.", "Densities of states are of both spins, and are converged to about 5%, except beside narrow peaks and in dips. Those at the Fermi level are averaged over about 0.1 eV, so beside a steep edge they take in its tail.", "The rest of the states lies in shells that aren't named, such as most elements' outer s, or in no orbital, as between the atoms. Most metals' empty p shells aren't projected on, so their neighbours' counts and shares take in part of that weight.", "These states are calculated without spin–orbit coupling, which would split Bi 6p and Pt 5d."], "structure": {"cell": {"a": 4.007, "c": 8.044}, "sites": [["Pt", "1a", 0, 0, 0], ["Pt", "1b", 0, 0, 0.5], ["Pt", "4i", 0, 0.5, 0.2314], ["Zn", "1c", 0.5, 0.5, 0], ["Bi", "1d", 0.5, 0.5, 0.5]], "relaxed_in": "r²SCAN", "starting_structure": "a calculated one from the Alexandria database"}, "values": {"filled_shells": {"Pt 5d": {"electrons_per_atom": 9.0, "centre_eV": -3.28, "lower_mark_eV": -5.7, "upper_mark_eV": -1.1}, "Zn 3d": {"electrons_per_atom": 10.0, "centre_eV": -7.17, "lower_mark_eV": -7.5, "upper_mark_eV": -5.9}, "Bi 6s": {"electrons_per_atom": 1.8, "centre_eV": -11.3, "lower_mark_eV": -13.3, "upper_mark_eV": -1.9}, "Bi 6p": {"electrons_per_atom": 2.9, "centre_eV": -5.52, "lower_mark_eV": -7.7, "upper_mark_eV": -2.2}}, "states_at_the_fermi_level_per_eV_per_atom": 0.51, "mean_states_per_eV_per_atom_in_ranges_from_the_fermi_level": {"−1.5 to 0 eV": 0.8, "−0.3 to 0 eV": 0.63, "0 to 0.3 eV": 0.44, "0 to 1.5 eV": 0.43}, "shares_at_the_fermi_level_percent": {"Pt 5d": 94, "Bi 6p": 1, "the rest": 5}, "states_at_the_fermi_level_per_eV_per_atom_of_its_element": {"Pt 5d": 0.64, "Zn 3d": 0.002, "Bi 6s": 0.001, "Bi 6p": 0.039}}, "ground_state": {"method": "r²SCAN", "program": "our DFT code", "energy_above_hull_meV_per_atom": 45, "magnetic_order": "none"}, "notes_on_the_results": {"notes": ["Within 1.5 eV of the Fermi level the density of states, per eV and atom and averaged over about 0.1 eV, is highest (2.02) at the lower end of that range. Within 1.5 eV of the Fermi level it is lowest (0.24) at +0.50 eV."]}, "run_times": {"this_property": ["Our DFT code, r²SCAN single point with density of states (8 atoms, 405 k-points, 2,048-point k-mesh for the density of states): 56 s on 4 vCPUs (AMD EPYC)."]}}